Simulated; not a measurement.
{"material": "amorphous Ta₅₄Pb₂₅Zr₂₁ oxide", "nominal_atomic_percent": {"O": 66.89, "Pb": 8.28, "Ta": 17.88, "Zr": 6.95}, "how_its_cells_were_made": "The learned potential PET-MAD-S 1.6 cooled 6 melts of about 101 atoms (starting temperature 4300 to 4500 K) at 95 to 99 K/ps, with its pressure corrected to DFT's, to 45% of their starting temperature, and then to 300 K in a few ps. VASP, in r²SCAN+rVV10 without spin, then relaxed each glass's atoms and volume at 0 K. Springs kept the hot anions from pairing. So fast a quench leaves more disorder than a real glass has, and the composition may really crystallise or unmix.", "cell": "Number 5 of 6. One cell's values scatter about the glass's.", "atoms_in_the_cell": {"O": 68, "Pb": 9, "Ta": 18, "Zr": 7}, "structure": {"method": "A learned potential's quench, last relaxed in r²SCAN+rVV10 by our DFT code.", "cubic_cell_side_angstrom": 11.486, "positions_angstrom": {"O": [[7.37, 4.98, 8.74], [9.01, 6.22, 10.6], [3.77, 9.36, 4.16], [3.63, 5.37, 0.23], [7.47, 8.1, 4.63], [1.33, 8.17, 3.92], [10.73, 8.89, 10.02], [0.3, 3.53, 4.38], [11.0, 6.18, 3.84], [8.35, 0.31, 4.79], [10.14, 10.93, 0.41], [6.37, 3.09, 7.66], [9.9, 2.18, 10.78], [4.81, 1.78, 9.05], [6.37, 4.3, 2.33], [10.13, 9.41, 4.7], [3.81, 7.97, 0.09], [4.18, 0.26, 4.41], [3.88, 3.65, 7.14], [9.9, 5.12, 1.41], [7.61, 2.1, 3.33], [10.29, 8.1, 1.8], [5.0, 7.44, 5.19], [5.16, 2.52, 5.23], [6.43, 7.09, 7.59], [4.86, 4.93, 9.27], [3.94, 6.16, 7.11], [7.52, 1.54, 9.69], [1.93, 1.57, 3.88], [9.96, 4.34, 8.76], [5.35, 2.58, 0.08], [2.26, 5.68, 4.76], [0.17, 6.97, 6.41], [6.52, 7.29, 2.48], [0.16, 4.09, 11.18], [11.19, 9.41, 7.48], [7.39, 10.9, 11.2], [7.65, 3.67, 11.43], [4.33, 10.77, 10.85], [0.33, 6.29, 9.38], [2.72, 8.47, 6.32], [9.41, 7.17, 8.05], [2.87, 2.59, 1.58], [9.45, 11.14, 9.15], [5.33, 1.56, 2.52], [2.33, 3.8, 9.67], [8.28, 1.38, 1.18], [8.45, 9.74, 6.84], [8.49, 10.28, 2.74], [6.19, 0.63, 6.56], [1.72, 9.66, 0.17], [6.34, 6.87, 10.62], [1.17, 4.78, 7.17], [1.28, 5.22, 1.82], [5.22, 9.51, 1.86], [2.72, 6.36, 9.48], [4.43, 8.1, 9.04], [6.37, 10.25, 4.28], [7.94, 8.74, 9.41], [3.91, 7.2, 2.92], [1.45, 10.6, 5.48], [3.35, 0.62, 6.86], [10.66, 0.97, 3.27], [2.92, 11.19, 1.86], [4.79, 9.81, 6.8], [10.24, 4.85, 6.21], [7.19, 4.84, 5.75], [0.63, 7.14, 0.36]], "Pb": [[0.52, 2.92, 2.01], [3.88, 4.86, 2.44], [0.29, 1.28, 5.27], [7.66, 8.95, 0.88], [6.15, 10.97, 9.28], [7.86, 5.78, 3.66], [1.43, 8.49, 9.1], [3.21, 1.76, 10.7], [8.6, 3.26, 6.74]], "Ta": [[10.78, 5.83, 7.9], [3.39, 1.2, 2.81], [2.95, 7.46, 4.5], [4.76, 7.95, 7.21], [8.94, 0.56, 10.81], [3.67, 9.77, 0.7], [2.81, 4.79, 8.18], [8.29, 9.76, 4.96], [6.71, 2.72, 1.49], [3.35, 10.52, 5.68], [9.53, 9.41, 8.46], [11.14, 6.37, 1.94], [4.47, 6.59, 10.45], [7.81, 6.78, 9.35], [5.63, 8.5, 3.59], [8.91, 0.61, 2.88], [4.83, 1.85, 7.02], [0.41, 5.16, 5.19]], "Zr": [[6.22, 0.95, 4.5], [0.3, 8.85, 5.58], [11.28, 9.23, 0.41], [6.36, 3.15, 9.79], [5.85, 5.04, 7.18], [9.68, 4.2, 10.86], [1.56, 5.43, 11.1]]}}, "density": {"method": "The volume that VASP's r²SCAN+rVV10 gave after the learned potential's quench.", "known_error": "It was 4% from the measured density (root mean square) in 45 oxide glasses and dense films.", "g_per_cm3": 7.51}, "thermal_conductivity": {"method": "Calculated by the harmonic theory of Allen and Feldman, in r²SCAN+rVV10 without spin, by our plane-wave PAW DFT code. That relaxed the cell's atoms again at its volume, to 0.003 eV/Å, and found its force constants by perturbation theory, at 500 eV and Γ. They were interpolated to 4×4×4 wavevectors, with the long-ranged forces of the Born charges. A mode's diffusivity sums its couplings to the others by the heat flux, and we gave that sum's delta function a Gaussian's standard deviation of 0.99 meV, which is four spacings of the lower half of the modes. The modes have Bose–Einstein statistics, and the structure is frozen at every temperature. Anharmonicity, the long free paths of sound waves, any electrons' heat and a film's interfaces are left out.", "known_error": "It usually reads low, and it failed its check on films. For about 55 bulk oxide glasses at room temperature, it gave a median 0.8 of the measured value, and 0.65 to 1.1 for eight in ten. About a quarter of those were measured as diffusivities, which we multiplied by our own heat capacities. For 19 oxide and nitride films the median was 0.8 too, but that range was 0.5 to 1.6, and it predicted the changes between one laboratory's films no better than assuming none. In–Zn and In–Ga–Zn oxides read 0.45 to 0.75, and no oxide of Hf or Zr could be checked. Other temperatures are nearly unchecked, and the cold values can be much lower still, as Si₃N₄'s was at 100 K.", "at_300_k_w_per_m_k": 0.601, "along_x_y_and_z_at_300_k_w_per_m_k": [0.618, 0.592, 0.593], "by_temperature_w_per_m_k": {"100 K": 0.302, "150 K": 0.412, "200 K": 0.495, "250 K": 0.556, "300 K": 0.601, "400 K": 0.659, "500 K": 0.692, "600 K": 0.712}}, "dielectric_response": {"method": "Perturbation theory in r²SCAN+rVV10 by our DFT code, on a shifted 2×2×2 mesh, with the ions' part from the harmonic modes at Γ. One soft mode can dominate that part in a cell.", "known_error": "These weren't themselves checked against measurements. In 356 oxide cells both constants were a median 2% above those of a method in VASP, whose static constant erred by about 25% against measured oxides. That one was 1.6 to 1.8 times too high for five of nine films with much La or Zr, and only 0.4 to 0.6 of the four highest measured constants, those of Nb₂O₅, SrTa₂O₆, LaLuO₃ and a bismuth borate.", "electronic_dielectric_constant": 4.45, "static_dielectric_constant": 23.4, "mean_born_charges_e": {"O": -2.54, "Pb": 3.23, "Ta": 5.99, "Zr": 5.12}}, "run_times": ["r²SCAN+rVV10 relaxation, perturbation theory with a field and Allen–Feldman sums in our DFT code (102 atoms): 626 s on 16 vCPUs (AMD EPYC)."]}